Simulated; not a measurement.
{"material": "amorphous SiO₂/largely crystalline HfO₂ with an oxide layer of 50% Ce and 50% In", "family": "dipole layers between amorphous silica and largely crystalline hafnia", "design": {"dopant": "Ce", "codopant": "In", "share": 50}, "added_cations_1e14_per_cm2": {"Ce": 3.63, "In": 3.63}, "method": "Learned potentials made this structure. NEP89 quenched the two films, and PET-MAD relaxed them, and then, with every mass set to 25 u, melted the middle of the stack at 5000 K, held it at 3200 K for 4.5 ps, cooled it to 1400 K in 9 ps and then to 100 K, and relaxed it. r²SCAN at 500 eV (PAW, Γ point, dipole correction) then relaxed it for up to 12 steps, towards 0.12 eV/Å. Atoms tagged 0 stayed where the potentials put them, and those tagged 2 moved as one body. The undoped stacks' and crystalline oxides' values were calculated beforehand in the DFT code, with the same PAW files. A threshold shift is the vacuum step of a blank, which is the same stack with a layer of HfO₂, less this stack's.", "check_against_measurements": "This method missed its check: for six elements, differences between mean shifts were 0.32 V off, where 0.25 was allowed and predicting no change gives 0.44. That supports a large change's direction, and not its size. The other quantities are unchecked. No measured shift was compared for Ce. No measured shift was compared for In.", "limits": "There is no silicon channel, gate metal or fixed charge, and the layer was put at the interface by hand. The potentials have no explicit long-range electrostatics. PET-MAD's energies favour large dipoles more than r²SCAN's do, so it probably exaggerates differences between layers. The slab's free faces can set its gap. The melt's height is fixed by an assumed volume for each oxide, which the added thickness mostly repeats.", "note": "This is one small glass. Its step scatters from glass to glass by 0.6 to 1.2 V, depending on the layer, so only the mean of many is a prediction. A state's shares are as the DFT code divides it among the atoms, and another division would give other shares.", "zero_of_the_shifts": "The blank only adds HfO₂ to HfO₂, which should shift nothing, yet its vacuum step lies 0.26 ± 0.05 V from that of the stack with no layer, for an unknown cause. So the zero of these shifts is unsure by about that much, and those from the blank were mostly more negative than the measured ones.", "threshold_shift_of_all_cells_V": {"mean": -0.339, "standard_error": 0.061, "cells": 121, "mean_from_the_stack_with_no_layer": -0.083}, "r2SCAN": {"vacuum_step_hafnia_less_silica_eV": -1.556, "slab_gap_eV": 1.682, "highest_filled_state_shares": {"O": 0.94, "Si": 0.02, "Hf": 0.01, "Ce": 0.01, "In": 0.01}, "lowest_empty_state_shares": {"O": 0.03, "Si": 0.0, "Hf": 0.0, "Ce": 0.97, "In": 0.0}, "threshold_shift_V": -0.134, "largest_force_left_eV_per_angstrom": 0.112, "dopants": {"Ce": {"effective_coordination_number": 4.76, "oxygen_bond_angstrom": 2.188, "share_of_its_oxygens_on_Si": 0.28, "share_of_its_oxygens_on_Hf": 0.72}, "In": {"effective_coordination_number": 4.72, "oxygen_bond_angstrom": 2.1, "share_of_its_oxygens_on_Si": 0.65, "share_of_its_oxygens_on_Hf": 0.35}}, "Si_O_Si_bridges": 41, "oxygens_on_one_Si": 14, "O_O_bonds": 0}, "structure_from_the_learned_potentials": {"cell_angstrom": [10.5, 10.5, 29.0], "elements": "O O O O O O O O O Si O O Si Si O Si Si Si O O O O O O O Si O O O O O Si O O O O O O O O O O Si Si Si O Si O O O Si O O O Si Si O O Si Si Si O Si O Si Si O O Si O Si Si O Hf O O O O O O O Hf Hf O O O Hf Hf O Hf O O O Hf Hf O Hf O O O Hf O O O O O O Hf O O O O Hf O O Hf O Hf Hf O O O O Hf O Hf O O O O O Hf O Hf Hf O Hf Hf O Hf O Hf O O O O O O O O O O Ce O O Ce Ce In O O O In In O In Ce", "tags": "1001000100101011101011011101100011011110001100100000001011101111101100002221211212211121211222111111121212112122211111221221121112222212212221221111111111111111111111", "positions_angstrom": [[2.584, 2.833, 10.048], [7.977, 2.748, 6.864], [0.426, 9.484, 7.446], [2.563, 9.852, 12.536], [2.584, 2.646, 5.736], [4.185, 0.449, 6.198], [9.515, 9.741, 5.26], [1.62, 5.912, 9.844], [2.039, 4.202, 7.763], [7.746, 1.691, 8.059], [0.098, 9.374, 12.04], [6.371, 1.012, 7.603], [2.562, 1.323, 9.468], [0.568, 9.525, 5.82], [6.945, 3.831, 14.134], [5.344, 5.21, 9.688], [1.694, 5.948, 11.449], [9.56, 9.828, 8.234], [6.271, 10.286, 10.414], [1.297, 8.131, 5.322], [8.646, 5.796, 10.254], [4.067, 0.753, 9.586], [8.597, 4.931, 5.622], [8.128, 8.452, 11.894], [7.443, 2.065, 9.618], [3.438, 3.455, 11.299], [0.085, 3.268, 6.234], [6.185, 6.534, 14.055], [5.78, 6.535, 10.466], [8.351, 9.051, 7.478], [9.152, 0.88, 8.064], [5.559, 10.349, 6.856], [3.746, 2.349, 12.386], [0.17, 5.951, 12.01], [2.138, 6.81, 7.498], [1.521, 0.469, 10.389], [9.565, 9.215, 9.704], [6.715, 1.872, 12.242], [2.566, 4.689, 11.934], [9.245, 4.48, 8.206], [2.243, 1.184, 7.889], [7.773, 6.522, 7.574], [9.222, 5.236, 11.688], [3.44, 8.595, 11.97], [9.147, 3.828, 6.698], [1.614, 5.299, 5.44], [3.845, 4.805, 16.131], [8.038, 7.598, 5.237], [1.598, 0.23, 5.487], [6.657, 4.666, 8.833], [1.607, 3.85, 6.244], [4.051, 5.562, 8.756], [10.165, 6.702, 6.602], [6.602, 9.758, 5.716], [7.123, 1.11, 10.9], [1.216, 6.734, 6.163], [0.555, 1.271, 12.818], [10.409, 3.639, 17.782], [4.909, 9.885, 9.605], [2.69, 1.112, 6.319], [7.378, 5.434, 14.186], [2.409, 7.309, 12.045], [9.175, 9.419, 11.254], [4.035, 8.819, 10.477], [1.209, 0.092, 11.956], [8.066, 5.465, 8.754], [4.848, 4.053, 10.722], [8.612, 0.482, 11.351], [8.619, 6.443, 6.201], [5.19, 9.317, 8.087], [2.451, 5.576, 8.511], [8.099, 9.102, 5.867], [5.732, 3.878, 21.946], [4.262, 7.379, 23.333], [2.967, 2.132, 23.708], [8.124, 5.835, 12.768], [5.409, 9.129, 23.759], [9.918, 5.643, 19.778], [5.368, 5.275, 16.55], [8.262, 3.88, 21.756], [2.892, 4.468, 17.503], [6.849, 5.629, 22.237], [1.598, 2.132, 22.233], [1.867, 2.255, 20.004], [6.425, 2.226, 16.544], [3.312, 6.23, 15.407], [1.599, 9.131, 22.231], [6.544, 0.349, 15.875], [0.16, 2.129, 23.76], [3.018, 0.51, 19.52], [1.731, 0.282, 17.894], [2.968, 9.134, 23.706], [2.966, 5.635, 23.707], [4.262, 0.379, 23.336], [5.836, 2.229, 18.559], [4.217, 0.999, 17.691], [6.209, 5.598, 18.336], [4.778, 7.008, 18.768], [4.35, 1.986, 19.953], [9.88, 7.37, 17.977], [0.42, 9.114, 18.146], [3.012, 7.381, 21.749], [7.287, 7.331, 18.122], [5.407, 5.628, 23.759], [1.775, 9.194, 20.055], [8.217, 5.632, 23.712], [7.175, 1.993, 20.062], [3.149, 3.783, 19.613], [0.482, 3.881, 21.947], [9.622, 9.123, 19.79], [0.483, 7.381, 21.946], [0.161, 9.13, 23.759], [9.513, 7.38, 23.339], [4.851, 0.793, 14.884], [0.453, 9.017, 16.035], [5.911, 8.819, 18.454], [6.82, 0.209, 18.113], [3.142, 0.543, 16.04], [4.261, 3.878, 23.337], [8.262, 0.38, 21.754], [9.778, 1.745, 19.454], [8.219, 2.132, 23.714], [8.264, 7.379, 21.754], [0.151, 1.72, 17.099], [2.235, 5.627, 19.983], [6.85, 2.131, 22.239], [7.462, 3.909, 18.148], [7.832, 0.468, 14.452], [7.089, 9.051, 20.103], [3.012, 0.381, 21.75], [5.734, 0.381, 21.946], [9.515, 0.379, 23.337], [0.484, 0.38, 21.942], [1.598, 5.632, 22.233], [3.057, 7.584, 19.621], [5.409, 2.129, 23.763], [6.85, 9.13, 22.236], [8.427, 0.254, 19.511], [5.736, 7.379, 21.945], [9.512, 3.88, 23.34], [8.218, 9.133, 23.711], [8.648, 7.279, 19.656], [3.01, 3.881, 21.752], [0.16, 5.631, 23.761], [0.614, 6.055, 15.699], [5.814, 8.96, 16.376], [8.259, 5.53, 15.518], [9.437, 2.34, 15.584], [5.044, 4.102, 19.061], [3.929, 3.519, 15.196], [4.252, 9.35, 19.476], [1.572, 1.622, 15.732], [9.032, 1.918, 13.32], [3.123, 9.1, 15.466], [1.983, 7.631, 17.941], [1.402, 7.746, 14.907], [9.072, 3.688, 19.713], [4.758, 7.711, 15.079], [4.708, 8.337, 12.955], [9.306, 3.664, 12.01], [9.499, 0.087, 17.63], [5.194, 2.614, 13.764], [7.94, 3.611, 16.151], [7.225, 5.699, 20.154], [6.477, 7.39, 12.111], [0.755, 5.69, 17.749]]}, "structure_after_r2SCAN": {"cell_angstrom": [10.5, 10.5, 29.0], "elements": "O O O O O O O O O Si O O Si Si O Si Si Si O O O O O O O Si O O O O O Si O O O O O O O O O O Si Si Si O Si O O O Si O O O Si Si O O Si Si Si O Si O Si Si O O Si O Si Si O Hf O O O O O O O Hf Hf O O O Hf Hf O Hf O O O Hf Hf O Hf O O O Hf O O O O O O Hf O O O O Hf O O Hf O Hf Hf O O O O Hf O Hf O O O O O Hf O Hf Hf O Hf Hf O Hf O Hf O O O O O O O O O O Ce O O Ce Ce In O O O In In O In Ce", "tags": "1001000100101011101011011101100011011110001100100000001011101111101100002221211212211121211222111111121212112122211111221221121112222212212221221111111111111111111111", "positions_angstrom": [[2.619, 2.827, 10.061], [7.977, 2.748, 6.864], [0.426, 9.484, 7.446], [2.637, 9.807, 12.53], [2.584, 2.646, 5.736], [4.185, 0.449, 6.198], [9.515, 9.741, 5.26], [1.639, 5.896, 9.851], [2.039, 4.202, 7.763], [7.746, 1.691, 8.059], [0.178, 9.394, 12.026], [6.371, 1.012, 7.603], [2.623, 1.331, 9.449], [0.568, 9.525, 5.82], [7.223, 3.852, 14.047], [5.349, 5.224, 9.678], [1.761, 5.943, 11.446], [9.56, 9.828, 8.234], [6.33, 10.285, 10.406], [1.297, 8.131, 5.322], [8.679, 5.873, 10.218], [4.143, 0.796, 9.56], [8.597, 4.931, 5.622], [8.203, 8.514, 11.966], [7.458, 2.082, 9.608], [3.474, 3.444, 11.315], [0.085, 3.268, 6.234], [6.279, 6.514, 13.967], [5.806, 6.563, 10.421], [8.351, 9.051, 7.478], [9.152, 0.88, 8.064], [5.559, 10.349, 6.856], [3.84, 2.341, 12.385], [0.24, 6.03, 11.991], [2.138, 6.81, 7.498], [1.617, 0.416, 10.347], [9.59, 9.193, 9.698], [6.831, 1.888, 12.21], [2.579, 4.663, 11.954], [9.245, 4.48, 8.206], [2.243, 1.184, 7.889], [7.773, 6.522, 7.574], [9.314, 5.3, 11.619], [3.548, 8.584, 11.933], [9.147, 3.828, 6.698], [1.614, 5.299, 5.44], [4.15, 4.917, 16.017], [8.038, 7.598, 5.237], [1.598, 0.23, 5.487], [6.657, 4.666, 8.833], [1.607, 3.85, 6.244], [4.051, 5.562, 8.756], [10.165, 6.702, 6.602], [6.602, 9.758, 5.716], [7.197, 1.104, 10.876], [1.216, 6.734, 6.163], [0.719, 1.3, 12.739], [10.79, 3.787, 17.531], [4.957, 9.912, 9.592], [2.69, 1.112, 6.319], [7.519, 5.476, 14.136], [2.524, 7.29, 12.015], [9.244, 9.436, 11.252], [4.071, 8.844, 10.434], [1.319, 0.076, 11.91], [8.066, 5.465, 8.754], [4.868, 4.091, 10.744], [8.704, 0.506, 11.298], [8.619, 6.443, 6.201], [5.19, 9.317, 8.087], [2.451, 5.576, 8.511], [8.099, 9.102, 5.867], [6.277, 3.99, 21.788], [4.807, 7.49, 23.175], [3.511, 2.244, 23.55], [8.254, 5.89, 12.72], [5.954, 9.24, 23.601], [10.415, 5.755, 19.551], [5.631, 5.502, 16.436], [8.806, 3.992, 21.598], [3.263, 4.509, 17.401], [7.393, 5.74, 22.079], [2.142, 2.243, 22.075], [2.356, 2.359, 19.856], [6.813, 2.309, 16.4], [3.467, 6.289, 15.362], [2.144, 9.242, 22.073], [6.849, 0.416, 15.771], [0.705, 2.24, 23.602], [3.504, 0.606, 19.369], [2.177, 0.387, 17.755], [3.512, 9.245, 23.548], [3.51, 5.746, 23.549], [4.807, 0.49, 23.178], [6.3, 2.328, 18.426], [4.671, 1.054, 17.548], [6.681, 5.709, 18.132], [5.276, 7.102, 18.693], [4.837, 2.09, 19.804], [10.336, 7.504, 17.806], [0.886, 9.217, 18.008], [3.557, 7.492, 21.591], [7.753, 7.448, 17.957], [5.952, 5.74, 23.601], [2.274, 9.311, 19.914], [8.761, 5.743, 23.554], [7.681, 2.101, 19.9], [3.629, 3.894, 19.474], [1.027, 3.993, 21.789], [10.12, 9.242, 19.649], [1.028, 7.492, 21.788], [0.705, 9.242, 23.601], [10.058, 7.492, 23.181], [5.173, 0.856, 14.77], [0.821, 9.181, 15.886], [6.374, 8.914, 18.345], [7.278, 0.295, 17.963], [3.497, 0.577, 15.946], [4.806, 3.989, 23.179], [8.807, 0.492, 21.596], [10.266, 1.88, 19.242], [8.763, 2.244, 23.556], [8.808, 7.491, 21.596], [0.569, 1.833, 16.947], [2.719, 5.736, 19.848], [7.394, 2.242, 22.081], [7.884, 3.996, 17.98], [8.136, 0.51, 14.352], [7.605, 9.157, 19.952], [3.556, 0.492, 21.592], [6.279, 0.492, 21.788], [10.059, 0.49, 23.179], [1.028, 0.492, 21.784], [2.142, 5.743, 22.075], [3.535, 7.68, 19.481], [5.953, 2.241, 23.605], [7.395, 9.241, 22.078], [8.918, 0.368, 19.345], [6.281, 7.491, 21.787], [10.057, 3.991, 23.182], [8.762, 9.244, 23.553], [9.129, 7.396, 19.482], [3.554, 3.992, 21.594], [0.704, 5.742, 23.603], [0.781, 6.266, 15.49], [6.114, 9.033, 16.281], [8.384, 5.642, 15.476], [9.833, 2.378, 15.403], [5.507, 4.217, 18.884], [4.289, 3.66, 15.064], [4.73, 9.446, 19.363], [2.009, 1.758, 15.616], [9.22, 1.99, 13.2], [3.405, 9.157, 15.34], [2.435, 7.734, 17.821], [1.598, 7.911, 14.634], [9.528, 3.827, 19.519], [4.974, 7.742, 15.076], [4.816, 8.339, 12.899], [9.424, 3.718, 11.844], [9.945, 0.189, 17.492], [5.41, 2.664, 13.639], [8.377, 3.656, 16.005], [7.73, 5.801, 19.968], [6.573, 7.396, 12.04], [1.223, 5.82, 17.508]]}, "run_times": ["melt and quench of 2 cells with the learned potential PET-MAD, 64 runs (166 atoms): 2,064 to 6,425 s each on 4 vCPUs (AMD EPYC, Intel Xeon).", "r²SCAN relaxation, 127 runs (166 atoms): 439 to 4,465 s each on 16 vCPUs (AMD EPYC, Intel Xeon).", "HSE06 single point, 4 runs (166 atoms): 802 to 1,595 s each on 16 vCPUs (AMD EPYC, Intel Xeon).", "r²SCAN relaxation, with no result as it passed its time limit: 21,604 s on 16 vCPUs (AMD EPYC)."]}